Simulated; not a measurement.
{"formula": "ScAs3S6", "space_group": "P2_1/m", "property": "electric field gradients and quadrupole couplings", "method": {"name": "r²SCAN+rVV10", "program": "dft", "known_error": "In our tests on 74 crystals, 83 quadrupole couplings of various elements lay typically 10% from the measured ones, and within 25% four times in five, though small ones can be far off."}, "notes": ["The gradients are for atoms at rest. Vzz is the tensor's principal value of largest size. A coupling is the size of eQVzz/h, for the isotope's tabulated quadrupole moment Q (Stone, IAEA, INDC(NDS)-0833, 2021). A site's number counts its element's sites in the structure's order."], "caution": "Some of these results are doubtful; see the notes after them.", "values": {"sites": {"Sc": {"Vzz_1e21_V_per_m2": 1.07, "asymmetry": 0.13, "isotope": "45Sc", "quadrupole_coupling_size_MHz": 5.67, "highest_NQR_line_MHz": 1.21}, "As1": {"Vzz_1e21_V_per_m2": -13.0, "asymmetry": 0.23, "Vzz_axis": "at 53° to its shortest bond (to S)", "isotope": "75As", "quadrupole_coupling_size_MHz": 97.9, "highest_NQR_line_MHz": 49.4}, "As2": {"Vzz_1e21_V_per_m2": -17.1, "asymmetry": 0.02, "Vzz_axis": "at 39° to its shortest bond (to S)", "isotope": "75As", "quadrupole_coupling_size_MHz": 128, "highest_NQR_line_MHz": 64.2}, "As3": {"Vzz_1e21_V_per_m2": -17.4, "asymmetry": 0.12, "Vzz_axis": "towards a neighbouring S", "isotope": "75As", "quadrupole_coupling_size_MHz": 131, "highest_NQR_line_MHz": 65.7}, "S1": {"Vzz_1e21_V_per_m2": 7.26, "asymmetry": 0.63, "isotope": "33S", "quadrupole_coupling_size_MHz": 12.2, "highest_NQR_line_MHz": 6.49}, "S2": {"Vzz_1e21_V_per_m2": -17.5, "asymmetry": 0.46, "isotope": "33S", "quadrupole_coupling_size_MHz": 29.3, "highest_NQR_line_MHz": 15.2}, "S3": {"Vzz_1e21_V_per_m2": -18.5, "asymmetry": 0.49, "isotope": "33S", "quadrupole_coupling_size_MHz": 31.1, "highest_NQR_line_MHz": 16.2}, "S4": {"Vzz_1e21_V_per_m2": 14.2, "asymmetry": 0.33, "isotope": "33S", "quadrupole_coupling_size_MHz": 23.9, "highest_NQR_line_MHz": 12.1}, "S5": {"Vzz_1e21_V_per_m2": 15.5, "asymmetry": 0.28, "isotope": "33S", "quadrupole_coupling_size_MHz": 26.0, "highest_NQR_line_MHz": 13.2}, "S6": {"Vzz_1e21_V_per_m2": -5.26, "asymmetry": 0.96, "isotope": "33S", "quadrupole_coupling_size_MHz": 8.83, "highest_NQR_line_MHz": 5.04}}}, "structure": {"cell": {"a": 10.921, "b": 3.531, "c": 11.407, "beta": 101.94}, "sites": [["Sc", "2e", 0.1827, 0.25, 0.0266], ["As", "2e", 0.3308, 0.25, 0.426], ["As", "2e", 0.6021, 0.25, 0.1546], ["As", "2e", 0.9607, 0.25, 0.72], ["S", "2e", 0.1191, 0.25, 0.4318], ["S", "2e", 0.2558, 0.25, 0.7905], ["S", "2e", 0.6226, 0.25, 0.4379], ["S", "2e", 0.6296, 0.25, 0.9642], ["S", "2e", 0.7835, 0.25, 0.7922], ["S", "2e", 0.9636, 0.25, 0.1042]], "relaxed_in": "r²SCAN+rVV10", "starting_structure": "a guess, made by putting other elements into a known structure and scaling its cell"}, "ground_state": {"method": "r²SCAN+rVV10", "program": "dft", "energy_above_hull_meV_per_atom": 63, "magnetic_order": "none"}, "notes_on_the_results": {"notes": ["By Löwdin's projections, As1's p orbital along the axis of Vzz holds 1.01 electrons, and the two across it 0.81 each on average; As2's p orbital along the axis of Vzz holds 1.05 electrons, and the two across it 0.82 each on average; As3's p orbital along the axis of Vzz holds 0.96 electrons, and the two across it 0.83 each on average. These counts move charge from anions to cations, so they compare only between sites with like neighbours, and to about 0.03 electron. In our tests such counts followed large changes of a gradient, but not always those of about 10%.", "Where the asymmetry is near 1, Vzz's sign and axis say little.", "The remaining notes are on the crystal's structure and ground state.", "At its size, the gap in r²SCAN+rVV10 is typically 20 to 40% too narrow, by our tests, and can be under half the real one."]}, "run_times": {"this_property": ["r²SCAN+rVV10 single point with electric field gradients (20 atoms, 96 k-points): 11 s on 16 vCPUs (AMD EPYC).", "r²SCAN+rVV10 single point (20 atoms, 96 k-points): 19 s on 16 vCPUs (AMD EPYC).", "Together these used 8.0 vCPU-minutes."]}}